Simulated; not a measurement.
{"material": "amorphous Lu₀.₉Al₀.₁O₁.₅ on GaP", "family": "amorphous insulators on silicon, germanium and other cubic channels", "design": {"channel": "GaP", "host": "Lu", "guest": "Al", "share": 0.1, "nitrogen": 0}, "what": "one periodic stack of amorphous Lu₀.₉Al₀.₁O₁.₅ and GaP(001), with two interfaces", "formula": "Al5Ga48Lu43O84P40", "method": "A stack is periodic, with two abrupt interfaces on GaP(001), and has no native oxide, interlayer, hydrogen or fixed charge. Both of the channel's faces end in Ga. The insulator has just enough extra anions to take the electrons of the faces' cut bonds. The insulator was melted and quenched between the faces by the learned potential PET-MAD, with every mass set to 25 u, under restraints that keep the channel whole, its back bonds free of anions, the anions apart and the film unpolarised. Then r²SCAN relaxed it for up to about eight steps at one k-point, with the channel's inner planes held, and lined up the two sides by the potentials at their atoms. The insulator's edges are medians over 6 cells of the glass alone, which PET-MAD quenched and r²SCAN relaxed. They are from PBE0 with 1/ε∞ of exact exchange, in one snapshot of PET-MAD's zero-point and 300 K vibrations. The channel's edges are HSE06's at r²SCAN's lattice, with the valence edge raised as spin–orbit coupling raises r²SCAN's. The code is our DFT code, but for the channel's lattice and spin–orbit shift and the glass's ε∞, which are VASP's.", "check_against_measurements": {"summary": "This method failed its check, against internal photoemission from one group on 12 channels and photoemission from seven groups on silicon. Between channels, a change in the insulator's conduction edge over the channel's valence edge was 0.68 eV off (root mean square), where 0.5 was allowed and predicting no change gives 0.70. A change of insulator was 0.69 eV off for electrons, against 0.64, and 0.87 for holes, against 0.92. Without silica, both were about twice as far off as predicting no change. Against internal photoemission, the conduction edges of insulators other than silica lay 0.5 eV too low on silicon, on average, and 0.5 eV too high on germanium. Barriers for holes were 0.7 eV too high on average, and Al₂O₃'s and HfO₂'s on silicon 0.9 to 2.3 eV too high. Nine of the alloy channels weren't compared, SiGe among them. The channel's gap, which the barrier for electrons subtracts, is unchecked, as are the density, the permittivity and the bonds.", "properties": {}}, "caveats": ["The potential feels no long-range field, and it sets where the ions near the interface end up, and so the interface's dipole. Melting eight pairs again in r²SCAN moved their mean barriers by up to 0.7 eV, and the standard errors leave that out.", "A stack has a gap if r²SCAN gives it over 0.3 eV at its one k-point. The others are averaged in, and the mean is unsound if they are the majority.", "By our own rule, a cell is partly crystallised if its cations' strongest Bragg peak is over half a perfect crystal's. Glassy ones have 0.15 to 0.4 of it, and some lie between.", "The hybrid's gaps of these glasses can miss those of real films by about 2 eV either way. Silica's is 9.9 eV against a measured 8.9 (Afanas'ev and Stesmans, 2000)."], "this_stack": {"electron_barrier_ev": 1.515, "hole_barrier_ev": 1.972, "r2scan_gap_at_one_k_point_ev": 1.961}, "mean_of_all_stacks": {"electron_barrier_ev": 1.493, "hole_barrier_ev": 1.993, "percent_with_a_gap": 100.0}, "partly_crystallised": false, "strongest_bragg_peak_of_the_cations": 0.289, "mean_atom_of_the_channel_faces": {"bonds_to_insulator_anions": 2.0, "bonds_to_insulator_cations": 0.0, "bonds_along_the_face": 0.0, "share_with_under_four_bonds": 0.0}, "largest_force_left_ev_angstrom": 0.133, "quench_ps": 14.4, "structure_from_learned_potential": {"lattice_angstrom": [[10.9, 0.0, 0.0], [0.0, 10.9, 0.0], [0.0, 0.0, 30.862]], "sites_fractional": [["Ga", 0.0004, 0.0058, 0.4345], ["Ga", 0.2278, 0.2144, 0.4482], ["Ga", 0.0109, 0.5006, 0.4315], ["Ga", 0.235, 0.7263, 0.4374], ["Ga", 0.4388, 0.9342, 0.4553], ["Ga", 0.7858, 0.2824, 0.44], ["Ga", 0.548, 0.5554, 0.4501], ["Ga", 0.7683, 0.7824, 0.4352], ["P", 0.1395, 0.3644, 0.3976], ["P", 0.3706, 0.1054, 0.406], ["P", 0.1273, 0.8725, 0.3962], ["P", 0.3866, 0.6224, 0.3985], ["P", 0.6291, 0.3898, 0.4038], ["P", 0.876, 0.135, 0.3945], ["P", 0.6113, 0.8861, 0.401], ["P", 0.8782, 0.6337, 0.3951], ["Ga", 0.0054, 0.2542, 0.3518], ["Ga", 0.2521, 0.0006, 0.3535], ["Ga", 0.0023, 0.7529, 0.3512], ["Ga", 0.2582, 0.4986, 0.354], ["Ga", 0.4999, 0.2503, 0.3585], ["Ga", 0.7452, 0.0041, 0.3543], ["Ga", 0.5019, 0.7532, 0.3536], ["Ga", 0.7498, 0.5029, 0.3536], ["P", 0.125, 0.125, 0.309], ["P", 0.375, 0.375, 0.309], ["P", 0.125, 0.625, 0.309], ["P", 0.375, 0.875, 0.309], ["P", 0.625, 0.125, 0.309], ["P", 0.875, 0.375, 0.309], ["P", 0.625, 0.625, 0.309], ["P", 0.875, 0.875, 0.309], ["Ga", 0.0, 0.0, 0.2649], ["Ga", 0.25, 0.25, 0.2649], ["Ga", 0.0, 0.5, 0.2649], ["Ga", 0.25, 0.75, 0.2649], ["Ga", 0.5, 0.0, 0.2649], ["Ga", 0.75, 0.25, 0.2649], ["Ga", 0.5, 0.5, 0.2649], ["Ga", 0.75, 0.75, 0.2649], ["P", 0.125, 0.375, 0.2207], ["P", 0.375, 0.125, 0.2207], ["P", 0.125, 0.875, 0.2207], ["P", 0.375, 0.625, 0.2207], ["P", 0.625, 0.375, 0.2207], ["P", 0.875, 0.125, 0.2207], ["P", 0.625, 0.875, 0.2207], ["P", 0.875, 0.625, 0.2207], ["Ga", 0.0, 0.25, 0.1766], ["Ga", 0.25, 0.0, 0.1766], ["Ga", 0.0, 0.75, 0.1766], ["Ga", 0.25, 0.5, 0.1766], ["Ga", 0.5, 0.25, 0.1766], ["Ga", 0.75, 0.0, 0.1766], ["Ga", 0.5, 0.75, 0.1766], ["Ga", 0.75, 0.5, 0.1766], ["P", 0.125, 0.125, 0.1324], ["P", 0.375, 0.375, 0.1324], ["P", 0.125, 0.625, 0.1324], ["P", 0.375, 0.875, 0.1324], ["P", 0.625, 0.125, 0.1324], ["P", 0.875, 0.375, 0.1324], ["P", 0.625, 0.625, 0.1324], ["P", 0.875, 0.875, 0.1324], ["Ga", 0.9973, 0.0048, 0.0893], ["Ga", 0.2496, 0.2491, 0.0871], ["Ga", 0.0042, 0.4937, 0.0901], ["Ga", 0.2513, 0.7514, 0.0913], ["Ga", 0.503, 0.9946, 0.0866], ["Ga", 0.7403, 0.2612, 0.0869], ["Ga", 0.501, 0.4979, 0.0861], ["Ga", 0.7447, 0.7536, 0.0883], ["P", 0.1223, 0.3724, 0.0391], ["P", 0.3725, 0.1201, 0.044], ["P", 0.1317, 0.8813, 0.0494], ["P", 0.3698, 0.6298, 0.045], ["P", 0.621, 0.3835, 0.0356], ["P", 0.8677, 0.1311, 0.0457], ["P", 0.6279, 0.8715, 0.0381], ["P", 0.8752, 0.6198, 0.0515], ["Ga", 0.9647, 0.2648, 0.9986], ["Ga", 0.2686, 0.9745, 0.0012], ["Ga", 0.0025, 0.7499, 0.0147], ["Ga", 0.2138, 0.544, 0.0039], ["Ga", 0.4944, 0.2321, 0.9961], ["Ga", 0.7299, 0.0349, 0.9986], ["Ga", 0.4824, 0.7532, 0.9964], ["Ga", 0.7855, 0.5048, 0.997], ["Lu", 0.1542, 0.4726, 0.6009], ["Lu", 0.1347, 0.4721, 0.809], ["Al", 0.8368, 0.7757, 0.9391], ["O", 0.9406, 0.9891, 0.5988], ["O", 0.8899, 0.2571, 0.6939], ["O", 0.8766, 0.9049, 0.462], ["O", 0.6637, 0.6798, 0.4728], ["O", 0.9395, 0.2569, 0.832], ["O", 0.372, 0.091, 0.7578], ["O", 0.3476, 0.8006, 0.7171], ["O", 0.6006, 0.1198, 0.9711], ["O", 0.8416, 0.5633, 0.5397], ["O", 0.9952, 0.5839, 0.6186], ["Lu", 0.9943, 0.9975, 0.9342], ["Lu", 0.7611, 0.1001, 0.7106], ["Al", 0.2441, 0.1883, 0.7413], ["Lu", 0.4439, 0.0324, 0.8208], ["O", 0.0576, 0.4211, 0.5404], ["O", 0.5229, 0.2827, 0.5517], ["O", 0.7313, 0.1943, 0.8741], ["Lu", 0.818, 0.0825, 0.82], ["O", 0.1446, 0.2546, 0.7812], ["Lu", 0.2917, 0.7464, 0.6555], ["O", 0.3312, 0.3194, 0.7271], ["Lu", 0.5076, 0.2494, 0.7469], ["O", 0.2833, 0.5872, 0.7947], ["O", 0.3434, 0.9572, 0.6444], ["O", 0.1735, 0.674, 0.5671], ["Lu", 0.689, 0.4849, 0.7251], ["O", 0.5965, 0.8366, 0.6524], ["O", 0.0267, 0.2048, 0.9451], ["O", 0.5531, 0.058, 0.5932], ["O", 0.1896, 0.9962, 0.948], ["O", 0.4712, 0.0014, 0.5078], ["Lu", 0.6528, 0.0211, 0.904], ["Lu", 0.0022, 0.8023, 0.6068], ["Lu", 0.3817, 0.4391, 0.675], ["O", 0.5704, 0.3736, 0.6865], ["O", 0.7315, 0.9467, 0.544], ["O", 0.6448, 0.9879, 0.834], ["O", 0.602, 0.6607, 0.8391], ["Lu", 0.8819, 0.3249, 0.8979], ["O", 0.9782, 0.0203, 0.8643], ["O", 0.4438, 0.4819, 0.881], ["O", 0.9391, 0.7396, 0.7298], ["O", 0.7021, 0.819, 0.9124], ["Lu", 0.8834, 0.6277, 0.7832], ["O", 0.2129, 0.5491, 0.6645], ["O", 0.7458, 0.4527, 0.8777], ["O", 0.258, 0.5055, 0.9462], ["O", 0.9762, 0.7876, 0.9065], ["Lu", 0.8012, 0.5518, 0.6123], ["Lu", 0.2404, 0.1387, 0.6396], ["O", 0.6334, 0.6432, 0.5832], ["O", 0.1583, 0.1025, 0.7032], ["O", 0.9019, 0.3985, 0.4616], ["O", 0.1138, 0.8747, 0.7794], ["O", 0.5001, 0.2337, 0.8225], ["O", 0.0646, 0.4311, 0.8929], ["O", 0.4592, 0.5094, 0.4982], ["O", 0.6505, 0.9184, 0.7367], ["O", 0.4441, 0.8403, 0.8058], ["Lu", 0.0251, 0.603, 0.6893], ["O", 0.8047, 0.3597, 0.5983], ["O", 0.814, 0.5699, 0.6813], ["O", 0.7937, 0.6216, 0.9521], ["O", 0.5569, 0.4326, 0.7768], ["O", 0.3406, 0.799, 0.4793], ["Lu", 0.4783, 0.9478, 0.7002], ["Lu", 0.2809, 0.7812, 0.7786], ["Lu", 0.568, 0.2324, 0.6306], ["Lu", 0.3504, 0.6486, 0.5374], ["O", 0.2767, 0.7069, 0.8962], ["O", 0.4128, 0.7673, 0.5877], ["Lu", 0.1226, 0.1402, 0.8371], ["O", 0.2348, 0.0777, 0.573], ["Lu", 0.0292, 0.9367, 0.7204], ["O", 0.4974, 0.6484, 0.9475], ["O", 0.81, 0.438, 0.777], ["O", 0.0936, 0.6453, 0.9798], ["O", 0.1025, 0.7924, 0.6674], ["O", 0.2918, 0.2838, 0.4992], ["O", 0.5583, 0.1269, 0.6938], ["O", 0.1181, 0.6168, 0.4636], ["O", 0.8658, 0.3766, 0.9703], ["O", 0.8105, 0.0387, 0.9458], ["O", 0.2492, 0.2513, 0.8742], ["Lu", 0.7375, 0.9548, 0.6157], ["O", 0.0391, 0.6328, 0.8342], ["Lu", 0.7609, 0.7768, 0.697], ["Lu", 0.4394, 0.2593, 0.8873], ["O", 0.8173, 0.7647, 0.6196], ["Lu", 0.6091, 0.12, 0.5288], ["Al", 0.4084, 0.374, 0.5282], ["O", 0.9455, 0.1857, 0.5486], ["Lu", 0.9441, 0.291, 0.7579], ["O", 0.6964, 0.6658, 0.7523], ["Al", 0.5381, 0.7111, 0.6211], ["Lu", 0.4628, 0.5524, 0.8163], ["Lu", 0.3918, 0.9644, 0.575], ["Lu", 0.0282, 0.6175, 0.5253], ["O", 0.7432, 0.1355, 0.6388], ["O", 0.384, 0.2812, 0.9538], ["O", 0.9256, 0.0735, 0.7613], ["O", 0.1114, 0.2764, 0.6134], ["Lu", 0.6453, 0.8159, 0.7984], ["O", 0.4567, 0.053, 0.8926], ["O", 0.9462, 0.7936, 0.5384], ["Lu", 0.3182, 0.9098, 0.9059], ["O", 0.8558, 0.9457, 0.683], ["Lu", 0.1889, 0.3188, 0.9334], ["Lu", 0.8623, 0.3595, 0.5306], ["Lu", 0.0117, 0.8371, 0.8369], ["Al", 0.3724, 0.5878, 0.9178], ["Lu", 0.688, 0.3403, 0.8223], ["O", 0.3832, 0.873, 0.9736], ["O", 0.4583, 0.6176, 0.6569], ["Lu", 0.6508, 0.6158, 0.9016], ["O", 0.2481, 0.9863, 0.8469], ["O", 0.8414, 0.8107, 0.813], ["Lu", 0.1362, 0.2231, 0.542], ["O", 0.9073, 0.8542, 0.9824], ["O", 0.3741, 0.2769, 0.6371], ["O", 0.0327, 0.4942, 0.7528], ["O", 0.7169, 0.2038, 0.7715], ["O", 0.3254, 0.468, 0.5656], ["Lu", 0.7434, 0.7327, 0.5358], ["Lu", 0.9141, 0.994, 0.5293], ["Lu", 0.0941, 0.622, 0.9084], ["O", 0.0976, 0.1103, 0.4736], ["O", 0.7447, 0.2216, 0.4937], ["Lu", 0.9151, 0.2159, 0.6244]]}, "structure_after_r2scan": {"lattice_angstrom": [[10.9, 0.0, 0.0], [0.0, 10.9, 0.0], [0.0, 0.0, 30.862]], "sites_fractional": [["Ga", 0.0018, 0.0061, 0.4341], ["Ga", 0.2285, 0.2131, 0.4475], ["Ga", 0.0103, 0.4979, 0.431], ["Ga", 0.2343, 0.7243, 0.4372], ["Ga", 0.4377, 0.9315, 0.4547], ["Ga", 0.7844, 0.2816, 0.439], ["Ga", 0.548, 0.5551, 0.4502], ["Ga", 0.7688, 0.7813, 0.4359], ["P", 0.1396, 0.3631, 0.397], ["P", 0.3708, 0.104, 0.4053], ["P", 0.1273, 0.8715, 0.396], ["P", 0.3865, 0.6211, 0.3982], ["P", 0.6282, 0.3899, 0.4032], ["P", 0.8758, 0.134, 0.394], ["P", 0.6117, 0.8841, 0.4009], ["P", 0.878, 0.6329, 0.3951], ["Ga", 0.0049, 0.2535, 0.3516], ["Ga", 0.2519, 0.0002, 0.3534], ["Ga", 0.0017, 0.7522, 0.3512], ["Ga", 0.2578, 0.4982, 0.3539], ["Ga", 0.4997, 0.2494, 0.3587], ["Ga", 0.7447, 0.003, 0.3543], ["Ga", 0.5013, 0.7524, 0.3536], ["Ga", 0.7494, 0.5025, 0.3536], ["P", 0.125, 0.125, 0.309], ["P", 0.375, 0.375, 0.309], ["P", 0.125, 0.625, 0.309], ["P", 0.375, 0.875, 0.309], ["P", 0.625, 0.125, 0.309], ["P", 0.875, 0.375, 0.309], ["P", 0.625, 0.625, 0.309], ["P", 0.875, 0.875, 0.309], ["Ga", 0.0, 0.0, 0.2649], ["Ga", 0.25, 0.25, 0.2649], ["Ga", 0.0, 0.5, 0.2649], ["Ga", 0.25, 0.75, 0.2649], ["Ga", 0.5, 0.0, 0.2649], ["Ga", 0.75, 0.25, 0.2649], ["Ga", 0.5, 0.5, 0.2649], ["Ga", 0.75, 0.75, 0.2649], ["P", 0.125, 0.375, 0.2207], ["P", 0.375, 0.125, 0.2207], ["P", 0.125, 0.875, 0.2207], ["P", 0.375, 0.625, 0.2207], ["P", 0.625, 0.375, 0.2207], ["P", 0.875, 0.125, 0.2207], ["P", 0.625, 0.875, 0.2207], ["P", 0.875, 0.625, 0.2207], ["Ga", 0.0, 0.25, 0.1766], ["Ga", 0.25, 0.0, 0.1766], ["Ga", 0.0, 0.75, 0.1766], ["Ga", 0.25, 0.5, 0.1766], ["Ga", 0.5, 0.25, 0.1766], ["Ga", 0.75, 0.0, 0.1766], ["Ga", 0.5, 0.75, 0.1766], ["Ga", 0.75, 0.5, 0.1766], ["P", 0.125, 0.125, 0.1324], ["P", 0.375, 0.375, 0.1324], ["P", 0.125, 0.625, 0.1324], ["P", 0.375, 0.875, 0.1324], ["P", 0.625, 0.125, 0.1324], ["P", 0.875, 0.375, 0.1324], ["P", 0.625, 0.625, 0.1324], ["P", 0.875, 0.875, 0.1324], ["Ga", 0.9987, 0.0028, 0.0894], ["Ga", 0.2501, 0.2483, 0.087], ["Ga", 0.0043, 0.4936, 0.0901], ["Ga", 0.2524, 0.7501, 0.0907], ["Ga", 0.5026, 0.9942, 0.0862], ["Ga", 0.7412, 0.2596, 0.0868], ["Ga", 0.5014, 0.4968, 0.0858], ["Ga", 0.7452, 0.7527, 0.088], ["P", 0.1222, 0.3717, 0.0399], ["P", 0.3713, 0.1184, 0.0434], ["P", 0.1325, 0.8796, 0.0485], ["P", 0.3705, 0.6275, 0.0444], ["P", 0.621, 0.3805, 0.0355], ["P", 0.8675, 0.1266, 0.0464], ["P", 0.6274, 0.8696, 0.0378], ["P", 0.875, 0.6183, 0.051], ["Ga", 0.9665, 0.2597, 1.0], ["Ga", 0.2701, 0.9714, 0.9995], ["Ga", 0.0047, 0.7461, 0.0137], ["Ga", 0.2156, 0.5394, 0.0029], ["Ga", 0.4951, 0.2282, 0.9952], ["Ga", 0.7307, 0.0323, 0.9983], ["Ga", 0.4829, 0.7503, 0.9953], ["Ga", 0.7867, 0.4985, 0.9971], ["Lu", 0.1518, 0.4664, 0.6004], ["Lu", 0.1453, 0.4686, 0.8035], ["Al", 0.8375, 0.7675, 0.9387], ["O", 0.9368, 0.9838, 0.5981], ["O", 0.8911, 0.2492, 0.6934], ["O", 0.8769, 0.9054, 0.4606], ["O", 0.6625, 0.6794, 0.4727], ["O", 0.9413, 0.2456, 0.8326], ["O", 0.3726, 0.0805, 0.757], ["O", 0.3458, 0.8002, 0.7173], ["O", 0.5992, 0.1138, 0.9711], ["O", 0.8384, 0.5566, 0.5391], ["O", 0.9911, 0.5764, 0.6172], ["Lu", 0.9942, 0.9903, 0.9343], ["Lu", 0.7601, 0.0913, 0.7105], ["Al", 0.2435, 0.1776, 0.7406], ["Lu", 0.4481, 0.0213, 0.82], ["O", 0.0561, 0.4147, 0.5392], ["O", 0.5216, 0.2796, 0.5514], ["O", 0.7301, 0.1846, 0.8734], ["Lu", 0.8207, 0.0739, 0.8198], ["O", 0.1438, 0.2452, 0.7801], ["Lu", 0.2894, 0.7427, 0.6559], ["O", 0.3282, 0.3111, 0.727], ["Lu", 0.5065, 0.2438, 0.7471], ["O", 0.2893, 0.5868, 0.7904], ["O", 0.3426, 0.9528, 0.6438], ["O", 0.1707, 0.6677, 0.5655], ["Lu", 0.6898, 0.4772, 0.7254], ["O", 0.5942, 0.8295, 0.6512], ["O", 0.029, 0.1949, 0.9476], ["O", 0.5523, 0.0543, 0.5928], ["O", 0.1905, 0.99, 0.9461], ["O", 0.4686, 0.0004, 0.5067], ["Lu", 0.6526, 0.016, 0.9043], ["Lu", 0.9974, 0.7965, 0.606], ["Lu", 0.3787, 0.4325, 0.6749], ["O", 0.568, 0.3698, 0.6865], ["O", 0.7275, 0.9424, 0.5428], ["O", 0.6462, 0.9806, 0.8338], ["O", 0.6283, 0.6501, 0.8384], ["Lu", 0.8796, 0.3118, 0.8995], ["O", 0.9816, 0.0117, 0.8645], ["O", 0.4471, 0.4847, 0.878], ["O", 0.9368, 0.7311, 0.7289], ["O", 0.7023, 0.8142, 0.9138], ["Lu", 0.8849, 0.6209, 0.7831], ["O", 0.2094, 0.5425, 0.6638], ["O", 0.7421, 0.4377, 0.8805], ["O", 0.2595, 0.4988, 0.9453], ["O", 0.976, 0.7765, 0.906], ["Lu", 0.797, 0.5418, 0.6116], ["Lu", 0.2396, 0.1345, 0.6392], ["O", 0.6266, 0.6317, 0.5828], ["O", 0.158, 0.0931, 0.7023], ["O", 0.8998, 0.3973, 0.4604], ["O", 0.1106, 0.8682, 0.7784], ["O", 0.5001, 0.2222, 0.8212], ["O", 0.0554, 0.4215, 0.8983], ["O", 0.4574, 0.5056, 0.4971], ["O", 0.6482, 0.9112, 0.7359], ["O", 0.4502, 0.8192, 0.809], ["Lu", 0.0222, 0.5959, 0.688], ["O", 0.7991, 0.3492, 0.5976], ["O", 0.8103, 0.564, 0.6802], ["O", 0.7969, 0.6133, 0.9517], ["O", 0.5549, 0.4287, 0.7777], ["O", 0.3405, 0.796, 0.4785], ["Lu", 0.4769, 0.9449, 0.6994], ["Lu", 0.2815, 0.7822, 0.779], ["Lu", 0.5701, 0.2302, 0.6303], ["Lu", 0.3478, 0.6442, 0.537], ["O", 0.2756, 0.7001, 0.8947], ["O", 0.4103, 0.7629, 0.5871], ["Lu", 0.1235, 0.1337, 0.8368], ["O", 0.2338, 0.0729, 0.5723], ["Lu", 0.0257, 0.9279, 0.7197], ["O", 0.4958, 0.6432, 0.9468], ["O", 0.8112, 0.432, 0.7776], ["O", 0.0959, 0.641, 0.9791], ["O", 0.0993, 0.7853, 0.6663], ["O", 0.2915, 0.2813, 0.4984], ["O", 0.5577, 0.1233, 0.6937], ["O", 0.1173, 0.614, 0.4623], ["O", 0.8626, 0.3664, 0.9716], ["O", 0.8115, 0.0406, 0.9456], ["O", 0.2468, 0.2467, 0.8736], ["Lu", 0.7324, 0.9488, 0.6148], ["O", 0.0448, 0.6217, 0.8329], ["Lu", 0.7569, 0.769, 0.6962], ["Lu", 0.4371, 0.2539, 0.8853], ["O", 0.8112, 0.7567, 0.6152], ["Lu", 0.6073, 0.1169, 0.5282], ["Al", 0.4076, 0.3709, 0.5278], ["O", 0.9444, 0.179, 0.5468], ["Lu", 0.9424, 0.2828, 0.7577], ["O", 0.6946, 0.6586, 0.7516], ["Al", 0.5339, 0.7034, 0.6206], ["Lu", 0.472, 0.5657, 0.8142], ["Lu", 0.3907, 0.9605, 0.5748], ["Lu", 0.0258, 0.6111, 0.5243], ["O", 0.7419, 0.128, 0.6391], ["O", 0.3869, 0.2764, 0.9523], ["O", 0.924, 0.0657, 0.7599], ["O", 0.1097, 0.2705, 0.6126], ["Lu", 0.6523, 0.8102, 0.7981], ["O", 0.4556, 0.048, 0.8913], ["O", 0.9435, 0.788, 0.537], ["Lu", 0.3188, 0.9022, 0.9044], ["O", 0.8533, 0.9357, 0.6817], ["Lu", 0.1878, 0.3113, 0.9339], ["Lu", 0.8608, 0.3532, 0.5301], ["Lu", 0.016, 0.829, 0.8371], ["Al", 0.3718, 0.5825, 0.9165], ["Lu", 0.6867, 0.3343, 0.8225], ["O", 0.3851, 0.8705, 0.9723], ["O", 0.4531, 0.6129, 0.6568], ["Lu", 0.6521, 0.6042, 0.9021], ["O", 0.2517, 0.9757, 0.844], ["O", 0.8473, 0.8071, 0.8118], ["Lu", 0.1347, 0.2175, 0.541], ["O", 0.9083, 0.8497, 0.9813], ["O", 0.3742, 0.2714, 0.6365], ["O", 0.0332, 0.4872, 0.7504], ["O", 0.7198, 0.2, 0.771], ["O", 0.324, 0.4641, 0.5649], ["Lu", 0.7415, 0.7261, 0.5375], ["Lu", 0.9099, 0.9874, 0.5287], ["Lu", 0.0927, 0.6112, 0.9076], ["O", 0.0999, 0.1093, 0.4718], ["O", 0.7409, 0.2205, 0.4922], ["Lu", 0.9137, 0.2066, 0.624]]}, "definitions": "The barrier for holes is the channel's valence edge less the insulator's, and that for electrons is the insulator's conduction edge less the channel's. By our own rule, the glass's valence edge passes over one filled level for every 20 anions, which in oxides usually puts it 0.2 to 0.7 eV under the highest, and with nitrogen can put it further. Its conduction edge passes over up to as many empty levels that are spread over fewer than ten atoms.", "run_times": ["r²SCAN and HSE06 on the channel's crystal in our DFT code (8 atoms): 15 s on 16 vCPUs (AMD EPYC).", "melt, quench and vibrations of the glass with PET-MAD, 6 runs (100 atoms): 1,459 to 2,030 s each on 4 vCPUs (AMD EPYC, Intel Xeon).", "r²SCAN relaxation of the glass in our DFT code, 6 runs (100 atoms): 178 to 624 s each on 16 vCPUs (AMD EPYC, Intel Xeon).", "levels of the glass in our DFT code, once with HSE06 and twice with dielectric-dependent PBE0, 6 runs (100 atoms): 453 to 827 s each on 16 vCPUs (AMD EPYC, Intel Xeon).", "melt and quench of the insulator on the channel with PET-MAD, 10 runs (220 atoms): 677 to 1,339 s each on 16 vCPUs (AMD EPYC, Intel Xeon).", "r²SCAN relaxation of the stack in our DFT code, 10 runs (220 atoms): 313 to 655 s each on 16 vCPUs (AMD EPYC, Intel Xeon)."]}